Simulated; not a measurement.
{"formula": "Ba2ZnS3", "space_group": "Pnma", "property": "lattice thermal conductivity", "of": {"temperature_K": 300}, "method": {"name": "the phonons' Boltzmann equation with three-phonon, four-phonon and isotope scattering, and wave-like tunnelling between branches, on forces from r²SCAN+rVV10", "program": "The DFT code, phono3py 4.13 and FourPhonon 1.3, with our own scripts for the force constants", "known_error": "In our test of r²SCAN near 300 K on 44 crystals that are bonded in three dimensions, it lay typically 13% above single crystals' measured values and 50% above polycrystals', and one in ten was off by a factor of 2."}, "notes": ["The crystal is taken as perfectly ordered, and any mixing of its elements on one kind of site, as in a solid solution, would usually lower the conductivity, and greatly if their masses differ widely.", "The conductivity is a mean over directions, for the perfect lattice as it is at 0 K, whether or not that survives to this temperature.", "The force constants were fitted to the forces in 58 randomly displaced supercells, with Born charges found by perturbation theory with r²SCAN.", "The strongest bonds set the cubic forces' share, which says little of a loosely held atom.", "The carriers' medians are weighted by the heat that each mode carries, and that of the free path needn't be the product of the other two. These medians follow whichever modes still carry the heat, so more scattering can raise them.", "Branches are counted from the lowest at each wavevector.", "The phonons' mesh has 273 wavevectors, and a listed mode's share of the heat is that of all its equivalent wavevectors together. The modes nearest Γ also stand for the longer waves that the mesh misses, so their shares, and those of the lowest frequencies, depend on the mesh.", "Tunnelling between branches is in the conductivity, and is left out of the shares of the heat and of the medians.", "The grains' walls are taken to scatter every phonon. The values by axis within one grain have the bulk crystal's tunnelling.", "An element's sites are numbered in the order in which the structure lists them.", "Wavevectors q are in the reciprocal axes of the conventional cell.", "The remaining notes are on the crystal's structure and ground state.", "The gap in r²SCAN+rVV10 is typically 20 to 30% too narrow, by our tests."], "values": {"conductivity_W_per_m_K": 2.0, "conductivity_by_axis_W_per_m_K": {"a": 1.7, "b": 2.6, "c": 1.7}, "isotopically_pure_conductivity_W_per_m_K": 2.0, "conductivity_in_100_nm_grains_W_per_m_K": 1.4, "conductivity_by_axis_within_one_100_nm_grain_W_per_m_K": {"a": 1.2, "b": 2.0, "c": 1.1}, "frequency_below_which_heat_is_carried_in_100_nm_grains_cm-1": {"50%": 46, "90%": 106}, "percent_of_heat_by_the_lowest_three_branches_in_100_nm_grains": 47, "lattice_thermal_diffusivity_mm2_per_s": 1.4, "isochoric_heat_capacity_MJ_per_m3_K": 1.48, "heat_carriers": {"median_free_path_nm": 34, "median_speed_km_per_s": 2.2, "median_lifetime_ps": 13, "percent_of_heat_capacity_that_carries_half_the_heat": 0.79}, "frequency_below_which_heat_is_carried_cm-1": {"50%": 38, "90%": 91}, "percent_of_heat_by_frequency_cm-1": {"0 to 20": 11, "20 to 40": 42, "40 to 60": 22, "60 to 80": 11, "80 to 100": 5, "100 to 120": 3, "120 to 140": 2, "over 140": 3}, "percent_of_heat_by_branch": {"1": 22, "2": 18, "3": 16, "4": 5, "5": 13, "6": 2, "7 to 72": 24}, "modes_that_carry_the_most_heat": [{"branch": 5, "at": "q = (1/7, 0, 1/3)", "equivalent_wavevectors": 4, "frequency_cm-1": 37, "speed_km_per_s": 4.1, "lifetime_ps": 27, "percent_of_heat": 3.9}, {"branch": 3, "at": "q = (0, 0, 1/3)", "equivalent_wavevectors": 2, "frequency_cm-1": 29, "speed_km_per_s": 4.2, "lifetime_ps": 32, "percent_of_heat": 3.3}, {"branch": 5, "at": "q = (1/7, 1/13, 1/3)", "equivalent_wavevectors": 8, "frequency_cm-1": 45, "speed_km_per_s": 3.9, "lifetime_ps": 13, "percent_of_heat": 3.0}, {"branch": 3, "at": "q = (0, 1/13, 0)", "equivalent_wavevectors": 2, "frequency_cm-1": 26, "speed_km_per_s": 4.2, "lifetime_ps": 32, "percent_of_heat": 2.7}, {"branch": 5, "at": "q = (0, 1/13, 1/3)", "equivalent_wavevectors": 4, "frequency_cm-1": 38, "speed_km_per_s": 4.1, "lifetime_ps": 19, "percent_of_heat": 2.7}, {"branch": 2, "at": "q = (0, 0, 1/3)", "equivalent_wavevectors": 2, "frequency_cm-1": 16, "speed_km_per_s": 2.5, "lifetime_ps": 65, "percent_of_heat": 2.2}, {"branch": 3, "at": "q = (1/7, 1/13, 0)", "equivalent_wavevectors": 4, "frequency_cm-1": 36, "speed_km_per_s": 4.1, "lifetime_ps": 16, "percent_of_heat": 2.1}, {"branch": 3, "at": "q = (1/7, 0, 0)", "equivalent_wavevectors": 2, "frequency_cm-1": 21, "speed_km_per_s": 3.8, "lifetime_ps": 34, "percent_of_heat": 2.1}], "heat_capacity_weighted_anharmonic_linewidth_percent_of_frequency": 2.1, "cubic_forces_at_classical_thermal_displacements_percent_of_harmonic": 20, "four_phonon_percent_of_heat_carrying_phonons_scattering": 5, "tunnelling_percent_of_conductivity": 8}, "structure": {"cell": {"a": 8.78, "b": 4.242, "c": 16.987}, "sites": [["Ba", "4c", 0.0808, 0.25, 0.2124], ["Ba", "4c", 0.2481, 0.25, 0.9553], ["Zn", "4c", 0.1358, 0.25, 0.6348], ["S", "4c", 0.1813, 0.25, 0.771], ["S", "4c", 0.3714, 0.25, 0.5714], ["S", "4c", 0.491, 0.25, 0.102]], "relaxed_in": "r²SCAN+rVV10", "starting_structure": "a calculated one from the Materials Project"}, "ground_state": {"method": "r²SCAN+rVV10", "program": "dft", "energy_above_hull_meV_per_atom": 0, "magnetic_order": "none"}, "notes_on_the_results": {"notes": ["The conductivity would be 5% higher without four-phonon scattering, and 1% lower in the relaxation-time approximation.", "Our own correction for the longest sound waves, which phono3py's mesh samples poorly, gives 14% of the conductivity.", "Tunnelling isn't calculated again for the mean values without four-phonon scattering, with one isotope of each element and in grains, but is held at 0.15 W/(m K).", "By the fitted force constants, the lowest optical mode at Γ is 41 cm⁻¹, moving the atoms mostly along a, with 73% of its kinetic energy on Ba (63% on Ba1 and 11% on Ba2) and 17% on S (12% on S1); and the lowest mode of the waves that double the cell, at q = (0, 0, 1/2), is 24 cm⁻¹, moving the atoms mostly along b, with 64% of its kinetic energy on Ba (33% on Ba2 and 31% on Ba1), 21% on S and 15% on Zn. Under 40 cm⁻¹ the fit can be off by tens of cm⁻¹, and can hide a weak instability.", "A separate calculation of its harmonic spectrum, by frozen waves, found no imaginary mode at its own wavevectors."]}, "run_times": {"this_property": ["Drawing of randomly displaced supercells: 2 s on 4 vCPUs (Intel Xeon).", "r²SCAN+rVV10 single point, 62 runs: from 14 s (72 atoms, 4 k-points) to 2.0 min (120 atoms, 12 k-points) on 16 vCPUs (AMD EPYC), summing to 28 min.", "r²SCAN DFPT permittivity and Born charges with their ground state (24 atoms, 30 k-points, further k-points of its own for the field's response): 58 s on 16 vCPUs (AMD EPYC).", "phono3py and FourPhonon, phonon Boltzmann transport with three-phonon scattering and randomly sampled four-phonon processes, after a fit of force constants to given forces (24 atoms, 273 three-phonon q-points): 4.1 min on 16 vCPUs (Intel Xeon).", "Together these used 8.9 vCPU-hours."]}}